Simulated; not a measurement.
{"formula": "AgInS2", "space_group": "I-42d", "property": "relaxed structure and ground state", "method": {"name": "PBEsol", "program": "VASP 6.6.1", "in_general": "The crystal is relaxed with density functional theory in VASP, a plane-wave PAW code, using PBEsol, a GGA functional, with spin. DFT starts from a learned potential's guess (PET-MAD or PET-OMat) where that lies near the starting structure, and from the starting structure too where the guess goes far. A few collinear magnetic orders are tried wherever a moment survives, and the relaxation keeps the starting symmetry unless such an order lowers it. All this is at 0 K, for perfectly ordered crystals, without zero-point energy, spin–orbit coupling, a Hubbard U or long-range dispersion forces. VASP gives the energies, forces and stresses, and our own optimiser moves the atoms and the cell, with the stress corrected for the finite cutoff."}, "structure": {"cell": {"a": 5.803, "c": 11.341}, "sites": [["Ag", "4a", 0, 0, 0], ["In", "4b", 0, 0, 0.5], ["S", "8d", 0.2547, 0.25, 0.125]], "relaxed_in": "PBEsol", "starting_structure": "a measured one from the Crystallography Open Database", "before_relaxation": {"space_group": "I-42d", "cell": {"a": 5.876, "c": 11.198}, "sites": [["Ag", "4a", 0, 0, 0], ["In", "4b", 0, 0, 0.5], ["S", "8d", 0.2639, 0.25, 0.125]]}}, "values": {"volume_Å3_per_atom": 23.87, "density_g_per_cm3": 4.99, "formation_energy_eV_per_atom": -0.428, "band_gap_eV": 0.26, "least_direct_gap_eV": 0.26, "magnetic_order": "none"}, "measured": ["Measured at an unlisted temperature: a = 5.876 Å and c = 11.198 Å (Vaipolin et al., Crystal Research and Technology, 1988; COD 1509402). The relaxed volume is 1.2% smaller. In the measured cell, the relaxed fractional coordinates put every atom within 0.06 Å of its measured place."], "notes_on_the_results": {"notes": ["Relaxed AgInS₂: space group I-42d, 8 atoms in the primitive cell, 23.87 Å³ per atom, 4.99 g/cm³", "Neighbours: Ag has 4 S at 2.51 Å [AgS₄ tetrahedron]. In has 4 S at 2.48 Å [InS₄ tetrahedron]. S has 2 In at 2.48 Å and 2 Ag at 2.51 Å.", "Formation energy: −0.428 eV per atom, from fcc Ag (space group Fm-3m), tetragonal In (space group I4/mmm) and orthorhombic S₈ (space group Fddd).", "Magnetism: no moments survive from a start with parallel spins.", "Band gap (PBEsol): 0.26 eV, direct, at Γ."]}, "run_times": {"this_calculation": ["VASP, PBEsol single point, 3 runs (8 atoms): from 29 s (3×3×3 k-mesh, spin-polarised, light settings) to 59 s (128 k-points) on 16 vCPUs, summing to 2.2 min.", "The learned potential PET-OMat, finite-difference Hessian to precondition DFT's relaxation (8 atoms): 9 s on 4 vCPUs (Intel Xeon).", "VASP, PBEsol relaxation (8 atoms, 75 k-points, 4 steps): 91 s on 16 vCPUs (Intel Xeon).", "VASP, PBEsol single point with band energies (8 atoms, 5×5×5 k-mesh, bands at 76 k-points): 1.8 min on 16 vCPUs (Intel Xeon).", "Together these used 88 vCPU-minutes."]}}